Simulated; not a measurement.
{"formula": "BaAuSn3", "space_group": "I4mm", "property": "surface energy and work function", "of": {"face": "(0 0 1)", "terminations": ["half a plane of Ba, with Sn at 1.11 Å beneath it as cut", "half a plane of Ba, with Au at 1.62 Å beneath it as cut"]}, "method": {"name": "r²SCAN on a slab", "program": "dft", "known_error": "In our r²SCAN tests, work functions were 0.2 eV too low on average and up to 0.7 (37 faces of 16 crystals), and five elements' mean surface energies within 21% of measurement; compounds' are untested."}, "notes": ["The surface stress is rough: in our test on one face of a metal, it went from 0.8 to 1.9 N/m with the mesh and the thickness.", "The cut leaves half of one plane on each side, and a face that ends in a whole plane can have very different values.", "The cut breaks 23.5 Ba–Sn (3.74 to 3.79 Å), 9.8 Ba–Au (3.93 to 3.96 Å) and 3.9 Au–Sn (2.73 Å) bonds per nm², for the two new faces together.", "The slab's two sides differ, so its energy and stress are their means, and any pair of numbers is in the order of the terminations.", "The slab is bare and stoichiometric. A learned potential (PET-OMat) chose its cut and starting positions, from which r²SCAN relaxed it, with its middle held. A reconstruction may have been missed, and no other thickness was tried.", "The values leave out spin–orbit coupling."], "structure": {"cell": {"a": 5.058, "c": 11.175}, "sites": [["Ba", "2a", 0, 0, 0], ["Au", "2a", 0, 0, 0.3547], ["Sn", "2a", 0, 0, 0.5992], ["Sn", "4b", 0, 0.5, 0.2479]], "relaxed_in": "r²SCAN", "starting_structure": "a measured one from the Crystallography Open Database", "slab": {"atoms": 30, "thickness_A": 16.8, "surface_cell": {"a": 7.15, "b": 7.15, "gamma": 90.0}}}, "values": {"mean_surface_energy_J_per_m2": 0.7, "work_function_eV": [2.77, 1.68], "mean_tensile_surface_stress_averaged_over_directions_N_per_m": 0.0, "outer_atoms_move_out_from_slab_middle_A": [{"Ba": -0.33}, {"Ba": -0.53}]}, "ground_state": {"method": "r²SCAN", "program": "dft", "energy_above_hull_meV_per_atom": 0, "magnetic_order": "none"}, "notes_on_the_results": {"notes": ["Another cut of this face gives 0.64 J/m², as the mean of its two sides."]}, "run_times": {"this_property": ["The learned potential PET-OMat, first guess at the structure, which DFT may not use (5 atoms): 8 s on 4 vCPUs (AMD EPYC).", "The learned potential PET-OMat, screening and relaxations of candidate slabs, 3 runs (at most 112 atoms): from 27 s (1 face) to 1.7 min (12 faces) on 16 vCPUs (Intel Xeon), summing to 2.6 min.", "r²SCAN relaxation in a fixed cell, 5 runs (cell with vacuum): from 20 s (15 atoms, 64 k-points, 5 steps) to 1.9 min (25 atoms, 36 k-points, 6 steps) on 16 vCPUs (AMD EPYC), summing to 5.6 min.", "r²SCAN single point, 7 runs: from 14 s (15 atoms, 121 k-points, cell with vacuum) to 97 s (30 atoms, 54 k-points, cell with vacuum) on 16 vCPUs (AMD EPYC), summing to 6.8 min.", "r²SCAN single point, 3 runs (5 atoms): from 78 s (1,452 k-points) to 2.4 min (1,584 k-points) on 4 vCPUs (AMD EPYC), summing to 5.2 min.", "Together these used 4.4 vCPU-hours.", "These runs were for 5 cuts of its faces together."]}}